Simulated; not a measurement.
{"formula": "Na4Y3TiS8", "space_group": "R-3m", "property": "magnetic ordering temperature, exchange couplings and magnons", "method": {"name": "r²SCAN fit to collinear orders' energies, with a classical Monte Carlo", "program": "The DFT code and UppASD 6.0.2", "known_error": "On insulators in our tests, it came within a quarter of the measured ordering temperature for 8 of 17, and was mostly too high."}, "notes": ["These values belong to the calculated collinear order, which may well not be the real one, and another order would have others.", "The couplings are from the energies of collinear orders, with the relaxed crystal held. 6 runs were made, in cells of up to 32 atoms. The k-meshes have 30 to 36 points. The order's distortion, which is averaged out of the structure, is left out of these runs too. It lowers the calculated order, so the model can understate that order's stability and its ordering temperature.", "The Curie–Weiss temperature is much rougher than an ordering temperature, and can have the wrong sign where couplings compete.", "With the same couplings, quantum spins S would have mean-field and Curie–Weiss temperatures (S + 1)/S times as large as these classical ones.", "The remaining notes are on the crystal's structure and ground state.", "r²SCAN can choose the wrong magnetic order, or give one to a crystal that really has none."], "caution": "Some of these results are doubtful; see the notes after them.", "values": {"neel_temperature_K": null}, "structure": {"cell": {"a": 7.794, "c": 19.823}, "sites": [["Na", "3a", 0, 0, 0], ["Na", "9e", 0.5, 0, 0], ["Y", "9d", 0.5, 0, 0.5], ["Ti", "3b", 0, 0, 0.5], ["S", "6c", 0, 0, 0.244], ["S", "18h", 0.1583, 0.8417, 0.5738]], "relaxed_in": "r²SCAN", "starting_structure": "a calculated one from the Alexandria database"}, "ground_state": {"method": "r²SCAN", "program": "dft", "energy_above_hull_meV_per_atom": 32, "magnetic_order": "antiferromagnetic", "kind_of_order_is_decided_in_this_method": false}, "notes_on_the_results": {"notes": ["Those differ slightly, which adds to the error of any difference between the runs, and can by itself fail a check.", "The fit is too poor for any of the figures below to be given as a value. Such a misfit comes from couplings of more than two spins, from orbitals that are filled differently in different orders, or from longer couplings than could be fitted.", "They are fitted to E = −Σ J e·e over pairs of unit vectors, so a positive J favours parallel spins. There are 2 couplings, out to 8.0 Å, which take in those of longer bonds. The fit misses the energies by 19 meV per spin, where those energies span 140 meV per spin. The spins are Ti 1.0 μB, by the orders' net moments.", "The chief couplings in meV, each with the first atom's number of such neighbours and how their spins lie: Ti–Ti −17.4 (6 at 7.79 Å, 67% opposed), +18.5 (6 at 7.99 Å, 33% opposed).", "All of one atom's couplings add up to: Ti +71.6 meV. In such a sum each counts as positive where it favours this order. In the model, parallel spins lie 33 meV per spin above this order, with the structure held.", "This order isn't quite stable in the model, but cooling it in UppASD finds nothing that is lower by a thousandth of its energy.", "In a classical Monte Carlo (UppASD) it orders at 93 K, against 277 K in mean field. In two directions or three the order has next to no stiffness against a slow twist, since its couplings are weak there, or cancel. The Monte Carlo's figure then rests on what little holds the order together, and on the shape of the sample that was simulated, so it isn't given as a value. Whether and where the real crystal orders would also depend on quantum fluctuations and on the anisotropy, which is left out. The Curie–Weiss temperature is +25 K for these classical spins.", "Magnons, by UppASD's linear spin-wave theory without anisotropy: their band is 360 meV wide, and long waves travel at 120 km/s in the fastest direction. The long waves' speed in the slowest direction couldn't be settled.", "The remaining notes are on the crystal's structure and ground state.", "The magnetic order is undecided, since the lowest states are too close to rank with confidence.", "The gap depends on the order: in r²SCAN and on the same k-points, another state, with a net moment of 1.0 μB per formula unit, has a gap that is 0.12 eV narrower.", "In its magnetic order, a distortion shifts atoms by up to 0.03 Å, which is averaged out in the structure that is given.", "Without a U, the gap in r²SCAN of a compound with moments on an open d shell can be several times too narrow."]}, "run_times": {"this_property": ["r²SCAN single point, 5 runs (32 atoms, spin-polarised): from 30 s (32 k-points) to 65 s (30 k-points) on 16 vCPUs (Intel Xeon), summing to 4.4 min.", "r²SCAN single point (32 atoms, 32 k-points, spin-polarised): 31 s on 16 vCPUs (Intel Xeon).", "UppASD, classical Heisenberg Monte Carlo temperature scan with the model's ground state and spin waves (2 spins and 12 couplings per cell, supercells of some thousands of spins): 42 s on 16 vCPUs (AMD EPYC).", "Together these used 90 vCPU-minutes."]}}